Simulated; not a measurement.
{"material": "amorphous Ti₀.₇Si₀.₃O₂ on InAlAs₂", "family": "amorphous insulators on silicon, germanium and other cubic channels", "design": {"channel": "InAlAs2", "host": "Ti", "guest": "Si", "share": 0.3, "nitrogen": 0}, "what": "one periodic stack of amorphous Ti₀.₇Si₀.₃O₂ and InAlAs₂(001), with two interfaces", "formula": "Al24In24Ti35As40O112Si15", "method": "A stack is periodic, with two abrupt interfaces on InAlAs₂(001), and has no native oxide, interlayer, hydrogen or fixed charge. Both of the channel's faces end in Al and In. The insulator has just enough extra anions to take the electrons of the faces' cut bonds. The channel is an unstrained, ordered cell of eight atoms, and not a random alloy. The insulator was melted and quenched between the faces by the learned potential PET-MAD, with every mass set to 25 u, under restraints that keep the channel whole, its back bonds free of anions, the anions apart and the film unpolarised. Then r²SCAN relaxed it for up to about eight steps at one k-point, with the channel's inner planes held, and lined up the two sides by the potentials at their atoms. The insulator's edges are medians over 6 cells of the glass alone, which PET-MAD quenched and r²SCAN relaxed. They are from PBE0 with 1/ε∞ of exact exchange, in one snapshot of PET-MAD's zero-point and 300 K vibrations. The channel's edges are HSE06's at r²SCAN's lattice, with the valence edge raised as spin–orbit coupling raises r²SCAN's. The code is our DFT code, but for the channel's lattice and spin–orbit shift and the glass's ε∞, which are VASP's.", "check_against_measurements": {"summary": "This method failed its check, against internal photoemission from one group on 12 channels and photoemission from seven groups on silicon. Between channels, a change in the insulator's conduction edge over the channel's valence edge was 0.68 eV off (root mean square), where 0.5 was allowed and predicting no change gives 0.70. A change of insulator was 0.69 eV off for electrons, against 0.64, and 0.87 for holes, against 0.92. Without silica, both were about twice as far off as predicting no change. Against internal photoemission, the conduction edges of insulators other than silica lay 0.5 eV too low on silicon, on average, and 0.5 eV too high on germanium. Barriers for holes were 0.7 eV too high on average, and Al₂O₃'s and HfO₂'s on silicon 0.9 to 2.3 eV too high. Nine of the alloy channels weren't compared, SiGe among them. The channel's gap, which the barrier for electrons subtracts, is unchecked, as are the density, the permittivity and the bonds.", "properties": {}}, "caveats": ["The potential feels no long-range field, and it sets where the ions near the interface end up, and so the interface's dipole. Melting eight pairs again in r²SCAN moved their mean barriers by up to 0.7 eV, and the standard errors leave that out.", "A stack has a gap if r²SCAN gives it over 0.3 eV at its one k-point. The others are averaged in, and the mean is unsound if they are the majority.", "By our own rule, a cell is partly crystallised if its cations' strongest Bragg peak is over half a perfect crystal's. Glassy ones have 0.15 to 0.4 of it, and some lie between.", "The hybrid's gaps of these glasses can miss those of real films by about 2 eV either way. Silica's is 9.9 eV against a measured 8.9 (Afanas'ev and Stesmans, 2000)."], "this_stack": {"electron_barrier_ev": 0.803, "hole_barrier_ev": 3.736, "r2scan_gap_at_one_k_point_ev": 1.046}, "mean_of_all_stacks": {"electron_barrier_ev": 0.887, "hole_barrier_ev": 3.653, "percent_with_a_gap": 100.0}, "partly_crystallised": false, "strongest_bragg_peak_of_the_cations": 0.236, "mean_atom_of_the_channel_faces": {"bonds_to_insulator_anions": 2.125, "bonds_to_insulator_cations": 0.125, "bonds_along_the_face": 0.0, "share_with_under_four_bonds": 0.0}, "largest_force_left_ev_angstrom": 0.146, "quench_ps": 14.7, "structure_from_learned_potential": {"lattice_angstrom": [[11.771, 0.0, 0.0], [0.0, 11.771, 0.0], [0.0, 0.0, 33.647]], "sites_fractional": [["Al", 0.9903, 0.0011, 0.4335], ["In", 0.28, 0.2707, 0.4268], ["Al", 0.9967, 0.4888, 0.4349], ["In", 0.2105, 0.7019, 0.4352], ["Al", 0.5517, 0.0272, 0.4457], ["In", 0.7562, 0.2574, 0.4418], ["Al", 0.4901, 0.4817, 0.4326], ["In", 0.7704, 0.7799, 0.4372], ["As", 0.1142, 0.3696, 0.3904], ["As", 0.4061, 0.1173, 0.3957], ["As", 0.113, 0.8681, 0.395], ["As", 0.3829, 0.6252, 0.3934], ["As", 0.6176, 0.3645, 0.3921], ["As", 0.8875, 0.1383, 0.3921], ["As", 0.6101, 0.8771, 0.3949], ["As", 0.885, 0.629, 0.3951], ["Al", 0.0007, 0.2495, 0.3476], ["In", 0.2542, 0.9978, 0.3527], ["Al", 0.9985, 0.7499, 0.3496], ["In", 0.2503, 0.5011, 0.3488], ["Al", 0.5024, 0.2465, 0.3489], ["In", 0.7497, 0.0029, 0.3518], ["Al", 0.4991, 0.7522, 0.3507], ["In", 0.7486, 0.5007, 0.3514], ["As", 0.1142, 0.125, 0.3061], ["As", 0.3858, 0.375, 0.3061], ["As", 0.1142, 0.625, 0.3061], ["As", 0.3858, 0.875, 0.3061], ["As", 0.6142, 0.125, 0.3061], ["As", 0.8858, 0.375, 0.3061], ["As", 0.6142, 0.625, 0.3061], ["As", 0.8858, 0.875, 0.3061], ["Al", 0.0, 0.0, 0.2624], ["In", 0.25, 0.25, 0.2624], ["Al", 0.0, 0.5, 0.2624], ["In", 0.25, 0.75, 0.2624], ["Al", 0.5, 0.0, 0.2624], ["In", 0.75, 0.25, 0.2624], ["Al", 0.5, 0.5, 0.2624], ["In", 0.75, 0.75, 0.2624], ["As", 0.1142, 0.375, 0.2186], ["As", 0.3858, 0.125, 0.2186], ["As", 0.1142, 0.875, 0.2186], ["As", 0.3858, 0.625, 0.2186], ["As", 0.6142, 0.375, 0.2186], ["As", 0.8858, 0.125, 0.2186], ["As", 0.6142, 0.875, 0.2186], ["As", 0.8858, 0.625, 0.2186], ["Al", 0.0, 0.25, 0.1749], ["In", 0.25, 0.0, 0.1749], ["Al", 0.0, 0.75, 0.1749], ["In", 0.25, 0.5, 0.1749], ["Al", 0.5, 0.25, 0.1749], ["In", 0.75, 0.0, 0.1749], ["Al", 0.5, 0.75, 0.1749], ["In", 0.75, 0.5, 0.1749], ["As", 0.1142, 0.125, 0.1312], ["As", 0.3858, 0.375, 0.1312], ["As", 0.1142, 0.625, 0.1312], ["As", 0.3858, 0.875, 0.1312], ["As", 0.6142, 0.125, 0.1312], ["As", 0.8858, 0.375, 0.1312], ["As", 0.6142, 0.625, 0.1312], ["As", 0.8858, 0.875, 0.1312], ["Al", 0.9865, 0.0056, 0.0865], ["In", 0.2469, 0.2551, 0.0879], ["Al", 0.9952, 0.4971, 0.0888], ["In", 0.2511, 0.75, 0.0865], ["Al", 0.4922, 0.0095, 0.0905], ["In", 0.7566, 0.2478, 0.084], ["Al", 0.4998, 0.499, 0.0879], ["In", 0.7472, 0.7553, 0.0866], ["As", 0.1008, 0.3694, 0.0455], ["As", 0.3935, 0.1399, 0.046], ["As", 0.1003, 0.8705, 0.0462], ["As", 0.389, 0.6194, 0.0434], ["As", 0.6131, 0.3811, 0.0421], ["As", 0.8926, 0.1304, 0.0378], ["As", 0.6061, 0.8928, 0.0488], ["As", 0.8835, 0.6178, 0.0458], ["Al", 0.1007, 0.2704, 0.9796], ["In", 0.2358, 0.0162, 0.0172], ["Al", 0.0132, 0.7221, 0.0006], ["In", 0.2166, 0.5204, 0.0067], ["Al", 0.5096, 0.2587, 0.9941], ["In", 0.7102, 0.0477, 0.0031], ["Al", 0.5147, 0.7513, 0.0064], ["In", 0.7249, 0.5282, 0.9996], ["Si", 0.5228, 0.9999, 0.5354], ["O", 0.941, 0.6624, 0.7936], ["Ti", 0.1023, 0.7904, 0.6109], ["Ti", 0.6981, 0.1279, 0.7194], ["O", 0.245, 0.2397, 0.7604], ["Si", 0.5549, 0.6529, 0.8347], ["O", 0.548, 0.6769, 0.524], ["O", 0.1909, 0.9207, 0.5909], ["Ti", 0.8592, 0.4494, 0.5131], ["Ti", 0.9203, 0.5383, 0.8286], ["O", 0.206, 0.3736, 0.9631], ["Ti", 0.4021, 0.1966, 0.5956], ["Ti", 0.1946, 0.7283, 0.6957], ["O", 0.7076, 0.841, 0.4911], ["Si", 0.1597, 0.3398, 0.7754], ["O", 0.658, 0.27, 0.6924], ["O", 0.1187, 0.4753, 0.6542], ["O", 0.3813, 0.0629, 0.7456], ["O", 0.1066, 0.7496, 0.5584], ["O", 0.5359, 0.6835, 0.6005], ["Ti", 0.0492, 0.4782, 0.7022], ["O", 0.3095, 0.2089, 0.9212], ["O", 0.423, 0.7931, 0.969], ["O", 0.7589, 0.9855, 0.8782], ["Ti", 0.7682, 0.9767, 0.4952], ["O", 0.6139, 0.5806, 0.7996], ["Si", 0.163, 0.0567, 0.5962], ["O", 0.2692, 0.1341, 0.6105], ["Ti", 0.6006, 0.1736, 0.8089], ["Si", 0.3227, 0.1421, 0.7793], ["O", 0.6112, 0.0521, 0.6869], ["O", 0.3586, 0.3135, 0.5642], ["O", 0.0699, 0.059, 0.6327], ["O", 0.1074, 0.8609, 0.6672], ["O", 0.9535, 0.8947, 0.8391], ["O", 0.7549, 0.1676, 0.8198], ["O", 0.2732, 0.2048, 0.4892], ["O", 0.7465, 0.5492, 0.9385], ["O", 0.507, 0.2621, 0.5065], ["O", 0.2028, 0.692, 0.6377], ["Ti", 0.6042, 0.9211, 0.7942], ["Si", 0.7216, 0.6093, 0.8974], ["O", 0.1787, 0.1424, 0.9762], ["Si", 0.6113, 0.3271, 0.5271], ["O", 0.3028, 0.7797, 0.892], ["O", 0.8786, 0.9272, 0.4542], ["O", 0.6018, 0.1591, 0.978], ["O", 0.7257, 0.3253, 0.4992], ["O", 0.5515, 0.8436, 0.7493], ["Ti", 0.3578, 0.325, 0.5095], ["O", 0.9927, 0.253, 0.9444], ["Si", 0.2438, 0.0891, 0.931], ["Ti", 0.7635, 0.0188, 0.5827], ["Ti", 0.8328, 0.7713, 0.6385], ["O", 0.105, 0.5695, 0.4556], ["Ti", 0.3094, 0.7652, 0.8389], ["O", 0.0523, 0.5166, 0.8533], ["O", 0.5654, 0.4591, 0.531], ["O", 0.5881, 0.4394, 0.6439], ["O", 0.6418, 0.2891, 0.5725], ["O", 0.6608, 0.8369, 0.6708], ["O", 0.9678, 0.3486, 0.7019], ["O", 0.4822, 0.2387, 0.6411], ["O", 0.2259, 0.3993, 0.8126], ["O", 0.7054, 0.4568, 0.7332], ["O", 0.5381, 0.6324, 0.6878], ["O", 0.7267, 0.7507, 0.9048], ["Ti", 0.8163, 0.3814, 0.6994], ["Si", 0.933, 0.9981, 0.7419], ["Ti", 0.0275, 0.1875, 0.8976], ["O", 0.6014, 0.3247, 0.7977], ["Ti", 0.1488, 0.5514, 0.5152], ["Ti", 0.411, 0.5274, 0.6878], ["O", 0.7533, 0.5663, 0.5128], ["O", 0.0309, 0.0374, 0.7114], ["O", 0.3681, 0.512, 0.6374], ["O", 0.9674, 0.7249, 0.6185], ["O", 0.331, 0.0198, 0.8923], ["Si", 0.6153, 0.5687, 0.5068], ["O", 0.8127, 0.0218, 0.7202], ["O", 0.6479, 0.6985, 0.9897], ["O", 0.2391, 0.4351, 0.5065], ["O", 0.8136, 0.2487, 0.7447], ["Ti", 0.6235, 0.7505, 0.7151], ["O", 0.4479, 0.0869, 0.562], ["O", 0.3921, 0.3899, 0.4544], ["Si", 0.1074, 0.9989, 0.6741], ["O", 0.2388, 0.941, 0.508], ["O", 0.2303, 0.6962, 0.4973], ["O", 0.1647, 0.7689, 0.8166], ["O", 0.4181, 0.6544, 0.8305], ["O", 0.3043, 0.4251, 0.8976], ["O", 0.5225, 0.9019, 0.9083], ["Ti", 0.7585, 0.7831, 0.96], ["Ti", 0.3816, 0.0319, 0.8425], ["O", 0.8579, 0.9941, 0.5385], ["O", 0.4585, 0.3849, 0.7026], ["O", 0.5849, 0.5595, 0.4604], ["O", 0.6241, 0.9933, 0.6131], ["O", 0.0753, 0.0761, 0.4664], ["O", 0.9052, 0.777, 0.9711], ["Ti", 0.1782, 0.0809, 0.5046], ["O", 0.9302, 0.1415, 0.8583], ["Ti", 0.3774, 0.8726, 0.9274], ["O", 0.8945, 0.5425, 0.7084], ["Ti", 0.3534, 0.9616, 0.7055], ["Si", 0.5863, 0.9501, 0.6554], ["O", 0.428, 0.1747, 0.811], ["O", 0.4832, 0.9959, 0.4895], ["O", 0.8962, 0.4042, 0.4597], ["Ti", 0.2203, 0.5397, 0.6206], ["O", 0.1838, 0.5382, 0.5709], ["Si", 0.3183, 0.3401, 0.9358], ["O", 0.8368, 0.4177, 0.8053], ["O", 0.9965, 0.5147, 0.5197], ["O", 0.7466, 0.7051, 0.7399], ["Ti", 0.2349, 0.8067, 0.5365], ["Ti", 0.6853, 0.4482, 0.784], ["O", 0.0339, 0.2923, 0.7883], ["Si", 0.5464, 0.3274, 0.6699], ["O", 0.8153, 0.152, 0.6031], ["O", 0.1194, 0.1058, 0.5538], ["O", 0.4534, 0.9218, 0.6654], ["O", 0.8891, 0.7871, 0.6889], ["O", 0.8222, 0.8989, 0.6114], ["O", 0.6123, 0.0858, 0.7647], ["O", 0.8608, 0.3716, 0.5612], ["O", 0.7177, 0.9227, 0.9569], ["O", 0.5973, 0.5958, 0.8766], ["O", 0.352, 0.739, 0.5625], ["O", 0.0716, 0.6606, 0.7179], ["Ti", 0.6482, 0.8823, 0.8819], ["O", 0.1455, 0.4359, 0.7419], ["O", 0.5583, 0.0216, 0.8375], ["Ti", 0.9039, 0.6901, 0.7281], ["O", 0.603, 0.7888, 0.8353], ["O", 0.6566, 0.037, 0.5373], ["O", 0.2892, 0.9773, 0.958], ["O", 0.4299, 0.348, 0.9634], ["O", 0.968, 0.8677, 0.7569], ["O", 0.1241, 0.0725, 0.907], ["O", 0.2777, 0.8353, 0.722], ["O", 0.5162, 0.8758, 0.5556], ["O", 0.2375, 0.035, 0.6835], ["O", 0.9316, 0.0769, 0.7825], ["Ti", 0.8526, 0.0203, 0.8369], ["Si", 0.489, 0.744, 0.5601], ["Ti", 0.0177, 0.8017, 0.8045], ["O", 0.8067, 0.3735, 0.6467], ["O", 0.296, 0.6095, 0.7071], ["Ti", 0.1811, 0.4228, 0.8626], ["O", 0.7483, 0.932, 0.7995], ["O", 0.1198, 0.6418, 0.9823], ["O", 0.1132, 0.296, 0.8744], ["O", 0.8196, 0.5844, 0.8648], ["Ti", 0.781, 0.3002, 0.5982], ["O", 0.6863, 0.0849, 0.4576], ["Ti", 0.6026, 0.5928, 0.6362], ["O", 0.7441, 0.6379, 0.6366], ["O", 0.255, 0.0658, 0.8123], ["O", 0.3884, 0.8862, 0.8225], ["Ti", 0.8888, 0.2351, 0.7905]]}, "structure_after_r2scan": {"lattice_angstrom": [[11.771, 0.0, 0.0], [0.0, 11.771, 0.0], [0.0, 0.0, 33.647]], "sites_fractional": [["Al", 0.9915, 0.0024, 0.4318], ["In", 0.2781, 0.2703, 0.427], ["Al", 0.0035, 0.4963, 0.4355], ["In", 0.2148, 0.7073, 0.4333], ["Al", 0.5532, 0.0322, 0.4428], ["In", 0.7534, 0.261, 0.4424], ["Al", 0.4878, 0.4829, 0.4343], ["In", 0.7731, 0.7805, 0.4353], ["As", 0.1154, 0.3725, 0.3911], ["As", 0.4062, 0.1208, 0.3949], ["As", 0.1145, 0.8705, 0.3938], ["As", 0.3866, 0.6272, 0.3936], ["As", 0.6166, 0.3685, 0.393], ["As", 0.8866, 0.1429, 0.3928], ["As", 0.6119, 0.8778, 0.3943], ["As", 0.8874, 0.6299, 0.3947], ["Al", 0.002, 0.2517, 0.3478], ["In", 0.2554, 0.0003, 0.3519], ["Al", 0.9999, 0.7509, 0.349], ["In", 0.2526, 0.5027, 0.3491], ["Al", 0.5039, 0.2497, 0.3486], ["In", 0.7517, 0.0049, 0.3516], ["Al", 0.5007, 0.7529, 0.35], ["In", 0.7496, 0.5014, 0.3512], ["As", 0.1142, 0.125, 0.3061], ["As", 0.3858, 0.375, 0.3061], ["As", 0.1142, 0.625, 0.3061], ["As", 0.3858, 0.875, 0.3061], ["As", 0.6142, 0.125, 0.3061], ["As", 0.8858, 0.375, 0.3061], ["As", 0.6142, 0.625, 0.3061], ["As", 0.8858, 0.875, 0.3061], ["Al", 0.0, 0.0, 0.2624], ["In", 0.25, 0.25, 0.2624], ["Al", 0.0, 0.5, 0.2624], ["In", 0.25, 0.75, 0.2624], ["Al", 0.5, 0.0, 0.2624], ["In", 0.75, 0.25, 0.2624], ["Al", 0.5, 0.5, 0.2624], ["In", 0.75, 0.75, 0.2624], ["As", 0.1142, 0.375, 0.2186], ["As", 0.3858, 0.125, 0.2186], ["As", 0.1142, 0.875, 0.2186], ["As", 0.3858, 0.625, 0.2186], ["As", 0.6142, 0.375, 0.2186], ["As", 0.8858, 0.125, 0.2186], ["As", 0.6142, 0.875, 0.2186], ["As", 0.8858, 0.625, 0.2186], ["Al", 0.0, 0.25, 0.1749], ["In", 0.25, 0.0, 0.1749], ["Al", 0.0, 0.75, 0.1749], ["In", 0.25, 0.5, 0.1749], ["Al", 0.5, 0.25, 0.1749], ["In", 0.75, 0.0, 0.1749], ["Al", 0.5, 0.75, 0.1749], ["In", 0.75, 0.5, 0.1749], ["As", 0.1142, 0.125, 0.1312], ["As", 0.3858, 0.375, 0.1312], ["As", 0.1142, 0.625, 0.1312], ["As", 0.3858, 0.875, 0.1312], ["As", 0.6142, 0.125, 0.1312], ["As", 0.8858, 0.375, 0.1312], ["As", 0.6142, 0.625, 0.1312], ["As", 0.8858, 0.875, 0.1312], ["Al", 0.9885, 0.0051, 0.0861], ["In", 0.2496, 0.2521, 0.0878], ["Al", 0.9971, 0.4952, 0.0885], ["In", 0.2525, 0.7491, 0.0871], ["Al", 0.497, 0.005, 0.0892], ["In", 0.7584, 0.2443, 0.0849], ["Al", 0.4999, 0.4987, 0.0874], ["In", 0.7495, 0.7525, 0.0876], ["As", 0.099, 0.3617, 0.0447], ["As", 0.3966, 0.1372, 0.0448], ["As", 0.1048, 0.8702, 0.0455], ["As", 0.3865, 0.6176, 0.0421], ["As", 0.6113, 0.3727, 0.0428], ["As", 0.8938, 0.1306, 0.0366], ["As", 0.6097, 0.884, 0.0458], ["As", 0.884, 0.6161, 0.0452], ["Al", 0.1054, 0.2661, 0.978], ["In", 0.2419, 0.0124, 0.0144], ["Al", 0.0175, 0.722, 0.0016], ["In", 0.2143, 0.5159, 0.0066], ["Al", 0.5111, 0.2527, 0.9929], ["In", 0.7106, 0.0463, 0.0033], ["Al", 0.515, 0.7413, 0.004], ["In", 0.7304, 0.5118, 0.0007], ["Si", 0.5238, 0.0115, 0.5329], ["O", 0.9488, 0.6607, 0.7939], ["Ti", 0.1094, 0.7782, 0.608], ["Ti", 0.7086, 0.1336, 0.7115], ["O", 0.2425, 0.2354, 0.7556], ["Si", 0.5676, 0.6463, 0.838], ["O", 0.5591, 0.6908, 0.5255], ["O", 0.1877, 0.9148, 0.5871], ["Ti", 0.8653, 0.4585, 0.5124], ["Ti", 0.9272, 0.536, 0.8282], ["O", 0.2089, 0.3704, 0.9619], ["Ti", 0.3976, 0.2034, 0.5943], ["Ti", 0.2023, 0.7258, 0.6942], ["O", 0.7059, 0.8443, 0.4889], ["Si", 0.1614, 0.3341, 0.7743], ["O", 0.6706, 0.2762, 0.6846], ["O", 0.1377, 0.4699, 0.6559], ["O", 0.3864, 0.0642, 0.7409], ["O", 0.1191, 0.7368, 0.5547], ["O", 0.5418, 0.7084, 0.6018], ["Ti", 0.0573, 0.4783, 0.7018], ["O", 0.3126, 0.2087, 0.9186], ["O", 0.4392, 0.791, 0.9632], ["O", 0.7541, 0.9742, 0.8733], ["Ti", 0.7697, 0.9771, 0.4927], ["O", 0.6272, 0.5848, 0.8003], ["Si", 0.1607, 0.0515, 0.5934], ["O", 0.2698, 0.1256, 0.6067], ["Ti", 0.6017, 0.1806, 0.8017], ["Si", 0.3267, 0.1427, 0.7745], ["O", 0.6217, 0.0572, 0.6786], ["O", 0.3467, 0.3226, 0.5662], ["O", 0.0702, 0.0528, 0.6305], ["O", 0.113, 0.8539, 0.6638], ["O", 0.9561, 0.8929, 0.836], ["O", 0.7621, 0.167, 0.8138], ["O", 0.2671, 0.2161, 0.4904], ["O", 0.7518, 0.5173, 0.9393], ["O", 0.5035, 0.2931, 0.5101], ["O", 0.2121, 0.6875, 0.6368], ["Ti", 0.604, 0.8973, 0.8026], ["Si", 0.7311, 0.5897, 0.9005], ["O", 0.1848, 0.1391, 0.9737], ["Si", 0.6163, 0.3444, 0.5299], ["O", 0.3084, 0.7822, 0.889], ["O", 0.8803, 0.9271, 0.4526], ["O", 0.6034, 0.1532, 0.9756], ["O", 0.724, 0.339, 0.4989], ["O", 0.5593, 0.8381, 0.7531], ["Ti", 0.3491, 0.3395, 0.5105], ["O", 0.9958, 0.2459, 0.9434], ["Si", 0.2486, 0.0883, 0.9279], ["Ti", 0.7708, 0.0137, 0.5805], ["Ti", 0.8436, 0.7674, 0.6354], ["O", 0.1055, 0.5828, 0.4572], ["Ti", 0.3198, 0.7637, 0.8367], ["O", 0.0613, 0.5123, 0.8509], ["O", 0.5868, 0.4781, 0.5399], ["O", 0.5976, 0.4469, 0.641], ["O", 0.653, 0.2927, 0.573], ["O", 0.6705, 0.8377, 0.6724], ["O", 0.9759, 0.3501, 0.6994], ["O", 0.4815, 0.2477, 0.6386], ["O", 0.2329, 0.3851, 0.8119], ["O", 0.7127, 0.4549, 0.7313], ["O", 0.5508, 0.6362, 0.6875], ["O", 0.7388, 0.7283, 0.9126], ["Ti", 0.8242, 0.3866, 0.6957], ["Si", 0.9353, 0.9921, 0.7394], ["Ti", 0.0269, 0.1803, 0.8966], ["O", 0.6099, 0.3359, 0.7999], ["Ti", 0.1486, 0.5736, 0.5174], ["Ti", 0.4241, 0.5329, 0.688], ["O", 0.7624, 0.5793, 0.51], ["O", 0.0356, 0.0276, 0.7091], ["O", 0.3892, 0.526, 0.6367], ["O", 0.9757, 0.7116, 0.6155], ["O", 0.3336, 0.0236, 0.8876], ["Si", 0.6234, 0.5793, 0.5092], ["O", 0.8155, 0.0172, 0.7181], ["O", 0.6488, 0.6807, 0.9898], ["O", 0.2431, 0.4573, 0.5082], ["O", 0.8239, 0.2484, 0.7384], ["Ti", 0.6326, 0.7536, 0.7165], ["O", 0.4587, 0.1056, 0.5598], ["O", 0.3854, 0.3926, 0.4543], ["Si", 0.1107, 0.9914, 0.6713], ["O", 0.2471, 0.9513, 0.5079], ["O", 0.2401, 0.7106, 0.4949], ["O", 0.1741, 0.7705, 0.8144], ["O", 0.4309, 0.6523, 0.832], ["O", 0.307, 0.4231, 0.8964], ["O", 0.5234, 0.9137, 0.9004], ["Ti", 0.7628, 0.772, 0.9665], ["Ti", 0.3894, 0.0335, 0.8382], ["O", 0.8614, 0.9893, 0.5367], ["O", 0.4713, 0.3887, 0.7005], ["O", 0.5781, 0.5561, 0.465], ["O", 0.6323, 0.969, 0.6086], ["O", 0.0775, 0.0771, 0.4648], ["O", 0.9098, 0.7849, 0.9729], ["Ti", 0.1776, 0.0864, 0.5035], ["O", 0.9248, 0.1298, 0.8598], ["Ti", 0.3868, 0.875, 0.9235], ["O", 0.903, 0.5442, 0.706], ["Ti", 0.3577, 0.9608, 0.7022], ["Si", 0.595, 0.9442, 0.6528], ["O", 0.4281, 0.1835, 0.8053], ["O", 0.484, 0.0127, 0.4872], ["O", 0.9049, 0.4115, 0.4612], ["Ti", 0.2352, 0.5339, 0.621], ["O", 0.1858, 0.5376, 0.5736], ["Si", 0.3215, 0.3383, 0.9347], ["O", 0.8463, 0.4194, 0.8023], ["O", 0.9996, 0.53, 0.5212], ["O", 0.7574, 0.7035, 0.7394], ["Ti", 0.2453, 0.8141, 0.5354], ["Ti", 0.6952, 0.4523, 0.7828], ["O", 0.0373, 0.2851, 0.7871], ["Si", 0.5545, 0.3339, 0.6657], ["O", 0.8199, 0.1471, 0.6016], ["O", 0.1121, 0.1035, 0.5522], ["O", 0.4626, 0.917, 0.6642], ["O", 0.8969, 0.7836, 0.686], ["O", 0.8406, 0.8978, 0.6105], ["O", 0.6109, 0.1299, 0.7529], ["O", 0.8726, 0.367, 0.5579], ["O", 0.7091, 0.9079, 0.9512], ["O", 0.6075, 0.5812, 0.8786], ["O", 0.3549, 0.7333, 0.5619], ["O", 0.0797, 0.6606, 0.7173], ["Ti", 0.6674, 0.874, 0.8968], ["O", 0.1453, 0.4384, 0.7439], ["O", 0.5575, 0.0349, 0.8275], ["Ti", 0.9127, 0.6917, 0.7266], ["O", 0.6195, 0.7788, 0.8424], ["O", 0.6604, 0.0357, 0.5358], ["O", 0.2989, 0.9775, 0.9545], ["O", 0.4334, 0.3442, 0.9622], ["O", 0.9693, 0.861, 0.7548], ["O", 0.1276, 0.0684, 0.9049], ["O", 0.2823, 0.8357, 0.7199], ["O", 0.4954, 0.8888, 0.5516], ["O", 0.241, 0.0302, 0.6792], ["O", 0.9367, 0.0719, 0.7798], ["Ti", 0.8512, 0.017, 0.833], ["Si", 0.4907, 0.7554, 0.56], ["Ti", 0.0249, 0.7998, 0.8031], ["O", 0.8221, 0.3802, 0.6428], ["O", 0.3043, 0.6087, 0.7069], ["Ti", 0.1856, 0.4144, 0.8613], ["O", 0.7442, 0.9353, 0.7962], ["O", 0.1184, 0.6377, 0.9815], ["O", 0.1125, 0.2902, 0.8732], ["O", 0.8293, 0.5744, 0.8668], ["Ti", 0.7945, 0.2985, 0.5959], ["O", 0.6881, 0.0875, 0.4563], ["Ti", 0.6049, 0.6011, 0.6333], ["O", 0.748, 0.6393, 0.6324], ["O", 0.2637, 0.0604, 0.8071], ["O", 0.4053, 0.8828, 0.8206], ["Ti", 0.8896, 0.2308, 0.7853]]}, "definitions": "The barrier for holes is the channel's valence edge less the insulator's, and that for electrons is the insulator's conduction edge less the channel's. By our own rule, the glass's valence edge passes over one filled level for every 20 anions, which in oxides usually puts it 0.2 to 0.7 eV under the highest, and with nitrogen can put it further. Its conduction edge passes over up to as many empty levels that are spread over fewer than ten atoms.", "run_times": ["r²SCAN and HSE06 on the channel's crystal in our DFT code (8 atoms): 322 s on 16 vCPUs (Intel Xeon).", "melt, quench and vibrations of the glass with PET-MAD, 6 runs (108 atoms): 1,566 to 6,342 s each on 4 vCPUs (AMD EPYC, Intel Xeon).", "r²SCAN relaxation of the glass in our DFT code, 6 runs (108 atoms): 240 to 844 s each on 16 vCPUs (AMD EPYC, Intel Xeon).", "levels of the glass in our DFT code, once with HSE06 and twice with dielectric-dependent PBE0, 6 runs (108 atoms): 323 to 597 s each on 16 vCPUs (AMD EPYC, Intel Xeon).", "melt and quench of the insulator on the channel with PET-MAD, 10 runs (250 atoms): 665 to 2,977 s each on 16 vCPUs (AMD EPYC, Intel Xeon).", "r²SCAN relaxation of the stack in our DFT code, 10 runs (250 atoms): 241 to 758 s each on 16 vCPUs (AMD EPYC, Intel Xeon)."]}